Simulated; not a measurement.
{"formula": "C10H16Cl2Si2", "space_group": "P2_1/c", "property": "electric field gradients and quadrupole couplings", "method": {"name": "r²SCAN+rVV10", "program": "dft", "known_error": "In our tests on 74 crystals, 83 quadrupole couplings of various elements lay typically 10% from the measured ones, and within 25% four times in five, though small ones can be far off."}, "notes": ["The gradients are for atoms at rest. Vzz is the tensor's principal value of largest size. A coupling is the size of eQVzz/h, for the isotope's tabulated quadrupole moment Q (Stone, IAEA, INDC(NDS)-0833, 2021). A site's number counts its element's sites in the structure's order.", "Our tests had no ²H. Where water or a CH₃, NH₃ or NH₄ group turns, a measured coupling is an average, and can be far smaller.", "The remaining notes are on the crystal's structure and ground state.", "In a crystal of molecules, the gap in r²SCAN+rVV10 was typically 35 to 45% narrower than by G₀W₀ in our tests."], "structure": {"cell": {"a": 6.351, "b": 10.115, "c": 11.491, "beta": 117.14}, "sites": [["Si", "4e", 0.1023, 0.2176, 0.2316], ["C", "4e", 0.0415, 0.0949, 0.0988], ["C", "4e", 0.1642, 0.7542, 0.248], ["C", "4e", 0.1852, 0.5436, 0.4774], ["C", "4e", 0.2257, 0.0494, 0.0743], ["C", "4e", 0.3543, 0.1637, 0.3869], ["H", "4e", 0.1216, 0.6749, 0.6688], ["H", "4e", 0.2249, 0.6633, 0.2214], ["H", "4e", 0.3085, 0.7047, 0.8361], ["H", "4e", 0.3324, 0.5771, 0.4615], ["H", "4e", 0.3123, 0.0684, 0.4163], ["H", "4e", 0.4042, 0.086, 0.1329], ["H", "4e", 0.3819, 0.235, 0.4639], ["H", "4e", 0.5186, 0.1537, 0.3791], ["Cl", "4e", 0.2029, 0.1079, 0.6718]], "relaxed_in": "r²SCAN+rVV10", "starting_structure": "a measured one from the Crystallography Open Database"}, "values": {"sites": {"Si": {"Vzz_1e21_V_per_m2": 8.11, "asymmetry": 0.21}, "C1": {"Vzz_1e21_V_per_m2": 3.42, "asymmetry": 0.31}, "C2": {"Vzz_1e21_V_per_m2": -0.78, "asymmetry": 0.33}, "C3": {"Vzz_1e21_V_per_m2": 3.1, "asymmetry": 0.13}, "C4": {"Vzz_1e21_V_per_m2": 3.07, "asymmetry": 0.13}, "C5": {"Vzz_1e21_V_per_m2": -0.81, "asymmetry": 0.05}, "H1": {"Vzz_1e21_V_per_m2": 2.85, "asymmetry": 0.02, "isotope": "2H", "quadrupole_coupling_size_MHz": 0.197, "highest_NQR_line_MHz": 0.149}, "H2": {"Vzz_1e21_V_per_m2": 2.85, "asymmetry": 0.03, "isotope": "2H", "quadrupole_coupling_size_MHz": 0.197, "highest_NQR_line_MHz": 0.149}, "H3": {"Vzz_1e21_V_per_m2": 2.87, "asymmetry": 0.03, "isotope": "2H", "quadrupole_coupling_size_MHz": 0.198, "highest_NQR_line_MHz": 0.15}, "H4": {"Vzz_1e21_V_per_m2": 2.89, "asymmetry": 0.07, "isotope": "2H", "quadrupole_coupling_size_MHz": 0.199, "highest_NQR_line_MHz": 0.153}, "H5": {"Vzz_1e21_V_per_m2": 2.83, "asymmetry": 0.02, "isotope": "2H", "quadrupole_coupling_size_MHz": 0.195, "highest_NQR_line_MHz": 0.147}, "H6": {"Vzz_1e21_V_per_m2": 2.85, "asymmetry": 0.07, "isotope": "2H", "quadrupole_coupling_size_MHz": 0.197, "highest_NQR_line_MHz": 0.152}, "H7": {"Vzz_1e21_V_per_m2": 2.88, "asymmetry": 0.02, "isotope": "2H", "quadrupole_coupling_size_MHz": 0.199, "highest_NQR_line_MHz": 0.15}, "H8": {"Vzz_1e21_V_per_m2": 2.87, "asymmetry": 0.02, "isotope": "2H", "quadrupole_coupling_size_MHz": 0.199, "highest_NQR_line_MHz": 0.15}, "Cl": {"Vzz_1e21_V_per_m2": 17.4, "asymmetry": 0.02, "Vzz_axis": "towards a neighbouring Si", "isotope": "35Cl", "quadrupole_coupling_size_MHz": 34.4, "highest_NQR_line_MHz": 17.2}}}, "ground_state": {"method": "r²SCAN+rVV10", "program": "dft", "energy_above_hull_meV_per_atom": 70, "magnetic_order": "none"}, "notes_on_the_results": {"notes": ["Among the atoms of Cl, Vzz lies along 2 different directions.", "By Löwdin's projections, Cl's p orbital along the axis of Vzz holds 1.59 electrons, and the two across it 1.93 each on average. These counts move charge from anions to cations, so they compare only between sites with like neighbours, and to about 0.03 electron. In our tests such counts followed large changes of a gradient, but not always those of about 10%."]}, "run_times": {"this_property": ["r²SCAN+rVV10 single point with electric field gradients (60 atoms, 60 k-points): 20 s on 16 vCPUs (AMD EPYC).", "r²SCAN+rVV10 single point (60 atoms, 60 k-points): 28 s on 16 vCPUs (AMD EPYC).", "Together these used 13 vCPU-minutes."]}}